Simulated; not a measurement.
{"material": "amorphous SiO₂/largely crystalline HfO₂ with an oxide layer of 75% Be and 25% Y", "family": "dipole layers between amorphous silica and largely crystalline hafnia", "design": {"dopant": "Be", "codopant": "Y", "share": 25}, "added_cations_1e14_per_cm2": {"Be": 5.44, "Y": 1.81}, "method": "Learned potentials made this structure. NEP89 quenched the two films, and PET-MAD relaxed them, and then, with every mass set to 25 u, melted the middle of the stack at 5000 K, held it at 3200 K for 4.5 ps, cooled it to 1400 K in 9 ps and then to 100 K, and relaxed it. r²SCAN at 500 eV (PAW, Γ point, dipole correction) then relaxed it for up to 12 steps, towards 0.12 eV/Å. Atoms tagged 0 stayed where the potentials put them, and those tagged 2 moved as one body. The undoped stacks' and crystalline oxides' values were calculated beforehand in the DFT code, with the same PAW files. A threshold shift is the vacuum step of a blank, which is the same stack with a layer of HfO₂, less this stack's.", "check_against_measurements": "This method missed its check: for six elements, differences between mean shifts were 0.32 V off, where 0.25 was allowed and predicting no change gives 0.44. That supports a large change's direction, and not its size. The other quantities are unchecked. No measured shift was compared for Be. Measured with Y alone, in other stacks: −0.14 V for 0.1 nm of its oxide, and −0.22 V for 0.7 nm (Zheng et al., IEEE Transactions on Electron Devices, 2022).", "limits": "There is no silicon channel, gate metal or fixed charge, and the layer was put at the interface by hand. The potentials have no explicit long-range electrostatics. PET-MAD's energies favour large dipoles more than r²SCAN's do, so it probably exaggerates differences between layers. The slab's free faces can set its gap. The melt's height is fixed by an assumed volume for each oxide, which the added thickness mostly repeats.", "note": "This is one small glass. Its step scatters from glass to glass by 0.6 to 1.2 V, depending on the layer, so only the mean of many is a prediction. A state's shares are as the DFT code divides it among the atoms, and another division would give other shares.", "zero_of_the_shifts": "The blank only adds HfO₂ to HfO₂, which should shift nothing, yet its vacuum step lies 0.26 ± 0.05 V from that of the stack with no layer, for an unknown cause. So the zero of these shifts is unsure by about that much, and those from the blank were mostly more negative than the measured ones. This layer's mean shift is negative from the blank and positive from the stack with no layer, so the calculation doesn't show which way it moves a threshold.", "threshold_shift_of_all_cells_V": {"mean": -0.084, "standard_error": 0.073, "cells": 128, "mean_from_the_stack_with_no_layer": 0.18}, "r2SCAN": {"vacuum_step_hafnia_less_silica_eV": -1.733, "slab_gap_eV": 3.801, "highest_filled_state_shares": {"O": 0.93, "Si": 0.03, "Hf": 0.0, "Be": 0.03, "Y": 0.0}, "lowest_empty_state_shares": {"O": 0.41, "Si": 0.01, "Hf": 0.45, "Be": 0.0, "Y": 0.13}, "threshold_shift_V": -0.195, "largest_force_left_eV_per_angstrom": 0.118, "dopants": {"Be": {"effective_coordination_number": 3.07, "oxygen_bond_angstrom": 1.576, "share_of_its_oxygens_on_Si": 0.46, "share_of_its_oxygens_on_Hf": 0.46}, "Y": {"effective_coordination_number": 5.82, "oxygen_bond_angstrom": 2.338, "share_of_its_oxygens_on_Si": 0.42, "share_of_its_oxygens_on_Hf": 0.67}}, "Si_O_Si_bridges": 43, "oxygens_on_one_Si": 10, "O_O_bonds": 0}, "structure_from_the_learned_potentials": {"cell_angstrom": [10.5, 10.5, 27.0], "elements": "O O O O Si O O Si Si Si O O Si O O O O Si Si O O O O O Si Si O Si O O O O O Si Si Si O Si Si Si Si O O O O O O Si O O O O O O O O O O Si Si Si O O Si O O Si O O O Si O O O O O Hf O O Hf O O O O Hf O O O O O O O Hf O Hf O Hf O O Hf O O Hf Hf Hf Hf O Hf Hf O O Hf O O Hf O O O O O O Hf Hf O Hf O O O O O Hf Hf Hf O O Hf O Hf O O Hf O O O O O Be O Be O Be O Be O O Be Y O O Y Be", "tags": "10110100000110001001000101100101011111111000110110010101111011101001000121111222212212211111221112221112111221121212212121112112121222221221122211111111111111111", "positions_angstrom": [[1.893, 7.116, 10.516], [8.428, 9.501, 7.19], [1.221, 2.199, 9.402], [0.248, 6.496, 12.444], [6.46, 1.243, 5.713], [8.502, 6.969, 11.264], [7.334, 5.438, 5.43], [0.918, 10.482, 6.227], [5.293, 10.36, 7.958], [8.407, 6.592, 5.888], [3.147, 2.494, 5.796], [8.969, 4.594, 12.074], [7.851, 8.452, 11.107], [2.041, 4.934, 5.766], [6.105, 4.55, 7.68], [6.341, 0.931, 7.306], [4.922, 10.127, 9.524], [0.314, 2.493, 8.04], [7.405, 8.448, 7.885], [1.574, 10.032, 9.835], [0.814, 1.424, 6.95], [8.409, 8.034, 5.058], [5.873, 8.886, 7.497], [4.87, 5.21, 9.95], [0.693, 5.272, 6.634], [4.432, 0.07, 11.003], [5.672, 0.972, 11.532], [3.574, 0.929, 5.841], [9.287, 2.164, 8.433], [5.178, 2.683, 9.409], [3.861, 0.274, 7.317], [4.143, 9.376, 12.079], [2.281, 0.068, 5.329], [0.361, 9.447, 8.938], [3.949, 3.176, 13.546], [9.661, 5.876, 11.405], [6.384, 5.438, 12.257], [0.833, 6.66, 9.388], [8.861, 1.228, 9.7], [7.457, 4.169, 12.375], [4.993, 8.097, 12.638], [7.872, 6.982, 7.381], [10.147, 10.115, 5.279], [5.003, 0.852, 5.043], [6.494, 8.246, 12.055], [10.36, 7.959, 9.254], [0.218, 3.897, 7.299], [6.249, 1.999, 10.422], [6.236, 10.414, 15.938], [9.927, 5.966, 5.863], [1.153, 6.205, 7.862], [4.25, 6.744, 12.075], [7.592, 0.254, 5.053], [4.218, 4.334, 14.62], [3.555, 4.084, 7.807], [7.257, 1.137, 9.543], [4.145, 3.965, 12.109], [6.903, 3.168, 11.292], [1.663, 1.024, 10.475], [6.264, 4.364, 6.048], [4.845, 5.322, 11.568], [9.619, 10.371, 9.293], [10.383, 5.482, 10.027], [4.898, 4.13, 8.72], [9.075, 1.607, 11.23], [6.743, 2.852, 5.598], [3.355, 4.049, 6.181], [3.229, 1.135, 10.89], [0.94, 9.397, 7.431], [4.732, 4.597, 5.493], [8.635, 9.6, 5.58], [7.462, 8.557, 9.522], [4.578, 9.531, 20.141], [8.454, 7.74, 18.191], [8.791, 9.648, 16.405], [8.503, 2.404, 16.249], [9.756, 4.233, 16.661], [7.347, 0.785, 21.901], [2.049, 9.529, 19.935], [0.807, 2.531, 21.523], [7.346, 7.787, 21.913], [5.727, 2.574, 16.336], [7.346, 4.28, 21.907], [4.903, 4.285, 21.95], [4.444, 7.718, 16.346], [4.903, 7.779, 21.952], [4.582, 2.533, 20.136], [3.177, 4.226, 18.204], [0.719, 9.161, 15.833], [8.482, 4.246, 18.266], [0.649, 4.177, 18.098], [5.776, 5.995, 16.116], [6.052, 2.532, 21.53], [9.825, 9.531, 20.144], [4.493, 4.329, 16.577], [5.171, 7.863, 14.268], [7.136, 2.513, 17.89], [4.905, 0.784, 21.952], [7.298, 6.04, 19.952], [6.05, 9.531, 21.533], [3.226, 6.099, 16.379], [3.073, 2.358, 16.256], [9.964, 0.742, 15.751], [0.801, 6.032, 21.526], [1.771, 2.444, 17.858], [4.575, 0.836, 16.693], [3.473, 9.559, 16.289], [3.464, 7.781, 20.421], [6.046, 6.032, 21.533], [0.373, 5.928, 16.301], [0.567, 2.732, 15.917], [8.711, 7.783, 20.434], [0.71, 0.71, 17.558], [7.296, 9.533, 19.948], [7.045, 6.087, 17.831], [4.58, 6.034, 20.133], [10.159, 4.285, 21.954], [1.279, 0.658, 14.517], [2.1, 7.785, 21.899], [8.386, 0.856, 18.359], [9.827, 6.035, 20.14], [1.802, 6.04, 17.822], [7.241, 9.744, 17.741], [3.164, 0.764, 18.292], [3.466, 4.283, 20.418], [1.171, 8.489, 13.265], [7.388, 3.886, 13.957], [2.053, 2.534, 19.935], [5.847, 0.814, 18.245], [2.1, 4.278, 21.892], [1.9, 9.481, 17.726], [3.468, 0.782, 20.418], [8.714, 4.284, 20.433], [10.16, 0.783, 21.953], [9.829, 2.535, 20.14], [0.805, 9.529, 21.525], [0.702, 7.816, 17.984], [8.717, 0.783, 20.43], [2.1, 0.78, 21.889], [5.981, 7.987, 17.609], [9.729, 7.742, 16.474], [2.05, 6.038, 19.939], [10.158, 7.78, 21.957], [7.302, 2.537, 19.946], [5.967, 4.361, 18.067], [9.023, 0.829, 13.943], [1.265, 9.53, 14.402], [3.234, 7.802, 18.218], [10.37, 7.595, 13.506], [2.363, 2.678, 13.655], [9.2, 0.492, 12.302], [9.164, 7.5, 14.452], [1.909, 2.249, 15.127], [8.731, 9.566, 11.816], [4.882, 1.904, 13.862], [1.43, 7.486, 11.949], [6.955, 1.701, 14.521], [0.92, 1.009, 11.901], [8.336, 5.87, 16.264], [7.155, 6.366, 14.374], [1.541, 1.431, 13.161]]}, "structure_after_r2SCAN": {"cell_angstrom": [10.5, 10.5, 27.0], "elements": "O O O O Si O O Si Si Si O O Si O O O O Si Si O O O O O Si Si O Si O O O O O Si Si Si O Si Si Si Si O O O O O O Si O O O O O O O O O O Si Si Si O O Si O O Si O O O Si O O O O O Hf O O Hf O O O O Hf O O O O O O O Hf O Hf O Hf O O Hf O O Hf Hf Hf Hf O Hf Hf O O Hf O O Hf O O O O O O Hf Hf O Hf O O O O O Hf Hf Hf O O Hf O Hf O O Hf O O O O O Be O Be O Be O Be O O Be Y O O Y Be", "tags": "10110100000110001001000101100101011111111000110110010101111011101001000121111222212212211111221112221112111221121212212121112112121222221221122211111111111111111", "positions_angstrom": [[1.931, 7.077, 10.484], [8.428, 9.501, 7.19], [1.26, 2.24, 9.363], [0.266, 6.54, 12.407], [6.46, 1.243, 5.713], [8.486, 6.988, 11.302], [7.334, 5.438, 5.43], [0.918, 10.482, 6.227], [5.293, 10.36, 7.958], [8.407, 6.592, 5.888], [3.147, 2.494, 5.796], [8.954, 4.654, 12.123], [7.826, 8.455, 11.081], [2.041, 4.934, 5.766], [6.105, 4.55, 7.68], [6.341, 0.931, 7.306], [4.956, 10.183, 9.532], [0.314, 2.493, 8.04], [7.405, 8.448, 7.885], [1.676, 10.053, 9.765], [0.814, 1.424, 6.95], [8.409, 8.034, 5.058], [5.873, 8.886, 7.497], [4.855, 5.275, 9.87], [0.693, 5.272, 6.634], [4.444, 0.164, 10.983], [5.706, 1.037, 11.544], [3.574, 0.929, 5.841], [9.287, 2.164, 8.433], [5.188, 2.682, 9.386], [3.861, 0.274, 7.317], [4.102, 9.44, 11.994], [2.281, 0.068, 5.329], [0.413, 9.457, 8.946], [3.794, 3.232, 13.379], [9.662, 5.902, 11.404], [6.341, 5.486, 12.137], [0.839, 6.653, 9.381], [8.872, 1.222, 9.687], [7.417, 4.226, 12.3], [4.917, 8.146, 12.517], [7.872, 6.982, 7.381], [10.147, 10.115, 5.279], [5.003, 0.852, 5.043], [6.454, 8.24, 12.01], [10.396, 7.981, 9.295], [0.218, 3.897, 7.299], [6.288, 2.017, 10.374], [6.118, 10.526, 15.664], [9.927, 5.966, 5.863], [1.153, 6.205, 7.862], [4.191, 6.78, 11.987], [7.592, 0.254, 5.053], [4.106, 4.43, 14.39], [3.555, 4.084, 7.807], [7.27, 1.094, 9.53], [4.108, 3.974, 11.938], [6.946, 3.234, 11.172], [1.709, 1.048, 10.397], [6.264, 4.364, 6.048], [4.799, 5.362, 11.478], [9.682, 10.386, 9.325], [10.351, 5.497, 10.015], [4.898, 4.13, 8.72], [9.045, 1.648, 11.208], [6.743, 2.852, 5.598], [3.355, 4.049, 6.181], [3.257, 1.231, 10.854], [0.94, 9.397, 7.431], [4.732, 4.597, 5.493], [8.635, 9.6, 5.58], [7.461, 8.552, 9.509], [4.464, 9.652, 19.87], [8.349, 7.828, 17.954], [8.669, 9.742, 16.196], [8.381, 2.499, 16.018], [9.639, 4.366, 16.394], [7.233, 0.906, 21.629], [1.935, 9.65, 19.663], [0.693, 2.652, 21.252], [7.232, 7.908, 21.641], [5.605, 2.702, 16.087], [7.232, 4.401, 21.635], [4.789, 4.406, 21.678], [4.328, 7.828, 16.142], [4.789, 7.9, 21.68], [4.468, 2.654, 19.864], [3.06, 4.343, 17.949], [0.614, 9.276, 15.634], [8.367, 4.375, 17.992], [0.521, 4.312, 17.847], [5.67, 6.115, 15.883], [5.938, 2.653, 21.258], [9.711, 9.652, 19.872], [4.394, 4.463, 16.338], [5.078, 7.976, 14.133], [7.012, 2.635, 17.62], [4.791, 0.905, 21.68], [7.184, 6.161, 19.68], [5.936, 9.652, 21.261], [3.112, 6.216, 16.131], [2.929, 2.491, 16.008], [9.808, 0.872, 15.599], [0.687, 6.153, 21.254], [1.646, 2.58, 17.608], [4.432, 0.968, 16.386], [3.355, 9.671, 16.022], [3.35, 7.902, 20.149], [5.932, 6.153, 21.261], [0.266, 6.052, 16.051], [0.433, 2.863, 15.695], [8.597, 7.904, 20.163], [0.597, 0.83, 17.35], [7.182, 9.654, 19.676], [6.944, 6.196, 17.573], [4.466, 6.154, 19.861], [10.045, 4.406, 21.682], [1.173, 0.796, 14.371], [1.986, 7.906, 21.627], [8.276, 0.974, 18.089], [9.713, 6.156, 19.868], [1.683, 6.151, 17.56], [7.097, 9.871, 17.484], [3.063, 0.891, 18.018], [3.352, 4.404, 20.146], [1.153, 8.6, 13.114], [7.243, 3.913, 13.855], [1.939, 2.655, 19.663], [5.723, 0.93, 17.949], [1.986, 4.399, 21.62], [1.793, 9.608, 17.472], [3.354, 0.903, 20.146], [8.6, 4.405, 20.161], [10.046, 0.904, 21.681], [9.715, 2.656, 19.868], [0.691, 9.65, 21.253], [0.601, 7.93, 17.76], [8.603, 0.904, 20.158], [1.986, 0.9, 21.617], [5.882, 8.11, 17.375], [9.63, 7.864, 16.271], [1.936, 6.159, 19.668], [10.044, 7.901, 21.685], [7.188, 2.658, 19.674], [5.854, 4.478, 17.83], [8.887, 0.882, 13.808], [1.202, 9.67, 14.236], [3.131, 7.929, 17.965], [10.344, 7.722, 13.355], [2.184, 2.832, 13.446], [9.08, 0.512, 12.245], [9.102, 7.657, 14.245], [1.754, 2.37, 14.916], [8.672, 9.587, 11.78], [4.62, 1.899, 13.776], [1.454, 7.51, 11.891], [6.787, 1.739, 14.262], [0.9, 1.003, 11.768], [8.233, 6.003, 16.0], [7.093, 6.577, 14.133], [1.416, 1.546, 13.01]]}, "run_times": ["melt and quench of 2 cells with the learned potential PET-MAD, 64 runs (161 atoms): 2,073 to 7,025 s each on 4 vCPUs (AMD EPYC, Intel Xeon).", "r²SCAN relaxation, 128 runs (161 atoms): 112 to 794 s each on 16 vCPUs (AMD EPYC, Intel Xeon).", "HSE06 single point, 4 runs (161 atoms): 350 to 705 s each on 16 vCPUs (AMD EPYC, Intel Xeon)."]}